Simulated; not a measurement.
{"material": "A free film of rutile (P4₂/mnm) TiO2 with (001) faces, 10 layers of cations thick, in a 2×2 cell, at its crystal's own lattice, with 2 × (H2O taken up) on each face of the cell", "series": ["A free film of rutile (P4₂/mnm) TiO2 with (001) faces, 10 layers of cations thick, in a 2×2 cell, at its crystal's own lattice, with n × (H2O taken up) on each face of the cell. What changes is the number n.", "A free film of rutile (P4₂/mnm) TiO2 with (001) faces, 10 layers of cations thick, in a 2×2 cell, at its crystal's own lattice, with both faces ended alike. What changes is the ending."], "method": "Plane-wave PAW DFT in VASP 6.6.1, with static nuclei and a 600 eV cutoff, on a neutral periodic film of Ti40O84H8 with 14 Å of vacuum and a dipole correction. It was cut from the crystal's r²SCAN+rVV10 structure (indexed on a cell of 4.584, 4.584 and 2.951 Å at 90.0°, 90.0° and 90.0°), with a face of 9.168 × 9.168 Å at 90.0°. Energies are on a 1×1 k-mesh that is shifted off Γ. Levels are on a 2×2 one with Γ, which can miss a band's edge, and so are HSE06's energies, as differences from r²SCAN+rVV10's. One-shot HSE06 is HSE06's energy and levels on r²SCAN+rVV10's orbitals, without self-consistency. There is no vibrational energy, substrate or electrode. The learned potential PET-MAD, with an electrostatic term of ours, relaxed 643 arrangements of a face on 1 cut of the crystal, with the inside held, and then 48 whole films. With its steps, r²SCAN+rVV10 relaxed 3 structures, and this is the lowest that keeps the phase. The others ended +0.09 and +0.10 eV from it. No larger cell was searched, and no other phase unless the film fell into it. Its cations were cut only as they can be in the face's smallest cell. Every atom was free, with no symmetry. The other functionals' values are single points on that structure and on its crystal's. By our own marks, a film keeps its phase if at most a twentieth of its middle layers' bonds break, as few are new, and as vectors they lie within 0.35 Å of the crystal's on average. A bond that moves by over 1.2 Å counts as broken.", "known_errors": ["r²SCAN+rVV10's adsorption energies of water, with no vibrations, against 10 heats measured on oxides' powders: 39% off on average (our mark is 25%), and 10 are too large in size; the changes between them are 59% off (mark 50%), and 26 of 33 go the right way. This missed our marks.", "r²SCAN+rVV10's adsorption energies of water and ammonia, with no vibrations, against 6 from thermal desorption off single faces of TiO2 and MgO: 24% off on average (our mark is 25%), and 5 are too large in size; the changes between them are 40% off (mark 50%), and 6 of 6 go the right way. This met our marks.", "r²SCAN+rVV10's surface energies with water, against 7 measured on powders: 62% off on average (our mark is 25%), and 0 are too large in size; the changes between them are 92% off (mark 50%), and 13 of 17 go the right way. This missed our marks.", "The crystals' ionisation energies in HSE06, one-shot or self-consistent, against 9 from photoemission on oxides and GaN: 7% off on average (our mark is 10%), and 3 are too large in size; the changes between them are 71% off (mark 50%), and 24 of 27 go the right way. This missed our marks.", "A search with twice the effort, from another seed, found a lower form, by over 0.02 J/m², in 3 of 34 films with an ending or moved ions that keep their phase. The largest gain was 0.09 J/m², or 8% of their mean surface energy.", "The records give the forms so found, but a film with no such start may have missed as much.", "With hydrogen on the faces, the levels depend on which of several nearly tied arrangements is lowest. In 33 of our first 94 watered films with several forms, those within 0.1 eV of each other differed by over 0.5 eV in the vacuum's step, and by up to 1.9 eV, or 30% of an ionisation energy.", "In PBEsol, Quantum ESPRESSO's energies for each area differ from VASP's by 1.1% on average, in 82 of our bare films.", "On average over the 83 of our bare TiO2 films that had both, one-shot HSE06 differs from self-consistent HSE06 by 1.2% in the energy for each area, -0.04 eV (-0.4%) in the ionisation energy and +0.40 eV (+10.1%) in the gap.", "All these functionals put the anatase, brookite and α-PbO₂-type crystals under rutile, but calorimetry has the first two 27 and 7 meV per cation over it (Ranade et al., 2002), so comparisons of TiO2's phases are biased against rutile."], "thickness_at_the_crystal's_density_nm": 1.48, "r²SCAN+rVV10_phase": "Of the 144 bonds that its middle has as cut, it has broken 0, and it has made 0 new. As vectors they lie 0.15 Å from the crystal's. The coordination there is 5.7. So it keeps its phase.", "energies": {"about": "The film's energy over that of its crystal and the gases, for the area of its two faces, so it's their mean. The cell takes up 4 H2O, as free molecules at 0 K.", "surface_energy_J_per_m2": {"r²SCAN+rVV10": 1.126, "r²SCAN": 0.927, "PBEsol": 0.832, "LDA": 0.997, "one-shot HSE06": 0.808, "spread_as_percent_of_the_main_value": 28}, "the_compound's_usual_phase": "rutile (P4₂/mnm)", "the_film's_energy_over_that_phase's_crystal_and_the_gases_meV_per_cation": {"r²SCAN+rVV10": 295.3, "r²SCAN": 243.2, "PBEsol": 218.3, "LDA": 261.5, "one-shot HSE06": 212.0}, "coverage": "2.38 × (H2O taken up) per nm²", "energy_of_the_change_from_the_bare_film_eV": {"for": "each (H2O taken up)", "r²SCAN+rVV10": -1.426, "r²SCAN": -1.331, "PBEsol": -1.259, "LDA": -1.551, "one-shot HSE06": -1.33, "methods_agree_on_the_sign": "yes"}}, "r²SCAN+rVV10_stress": {"about": "The film's stress beyond its crystal's, as the mean of its two faces. It's positive where a face would shrink, and x is along the cell's first axis.", "surface_stress_N_per_m": {"xx": -0.08, "yy": -0.09, "xy": -0.11}}, "levels_eV": {"the_top's_vacuum_over_the_bottom's": {"r²SCAN+rVV10": 0.0, "r²SCAN": 0.0, "PBEsol": 0.0, "LDA": 0.0}, "about_the_edges": "Against the vacuum beside each face. The film's own edges are its last filled and first empty levels, wherever in the film they lie. The crystal's edges are those of the bulk, placed by the mean potential at the middle layers' cations, so they leave out surface states and confinement.", "the_film's_own_edges": {"r²SCAN+rVV10": {"top": {"ionisation_energy": 7.22, "electron_affinity": 4.68}, "bottom": {"ionisation_energy": 7.23, "electron_affinity": 4.69}, "gap": 2.54}, "one-shot HSE06": {"top": {"ionisation_energy": 7.92, "electron_affinity": 3.77}, "bottom": {"ionisation_energy": 7.92, "electron_affinity": 3.78}, "gap": 4.15}}, "the_crystal's_edges": {"r²SCAN+rVV10": {"top": {"ionisation_energy": 7.06, "electron_affinity": 4.84}, "bottom": {"ionisation_energy": 7.06, "electron_affinity": 4.85}, "gap": 2.22}, "one-shot HSE06": {"top": {"ionisation_energy": 7.74, "electron_affinity": 3.92}, "bottom": {"ionisation_energy": 7.74, "electron_affinity": 3.93}, "gap": 3.82}}, "change_in_the_crystal's_ionisation_energy_from_the_bare_film_as_the_faces'_mean": {"r²SCAN+rVV10": 1.1, "one-shot HSE06": 1.1, "methods_agree_on_the_sign": "yes"}}, "r²SCAN+rVV10_structure": {"about": "Coordinations are Hoppe's effective ones, with their weighted bond lengths. An anion's charge is Bader's, with its hydrogens'. A face's anions are those down to 1.2 Å under its outer layer of cations.", "space_group_within_0.05_A": "P1", "its_cut_leaves_two_like_faces": true, "the_crystal": {"coordination": 6.0, "bond_A": 1.954, "bader_charge_e": 2.37, "anions": ["16 O on 3 cations at 1.95 Å, -1.18 e"]}, "layers_of_cations_from_the_top": {"coordination": [4.3, 4.5, 5.5, 5.6, 5.8, 5.8, 5.6, 5.5, 4.5, 4.3], "bond_A": [1.848, 1.887, 1.938, 1.942, 1.947, 1.947, 1.942, 1.938, 1.886, 1.848], "bader_charge_e": [2.27, 2.3, 2.35, 2.35, 2.36, 2.36, 2.35, 2.34, 2.3, 2.27]}, "spacings_between_them_A": [1.22, 1.694, 1.331, 1.613, 1.355, 1.614, 1.33, 1.695, 1.22], "their_changes_from_the_crystal's_percent": [-17.3, 14.8, -9.8, 9.4, -8.2, 9.4, -9.8, 14.9, -17.3], "each_face's_anions_and_any_foreign_ones_inside": {"top": ["6 O on 2 cations at 1.83 Å, -1.10 e", "4 OH on 1 cation at 1.83 Å, -0.57 e"], "bottom": ["6 O on 2 cations at 1.83 Å, -1.10 e", "4 OH on 1 cation at 1.83 Å, -0.57 e"]}, "cell_A": [[9.168, 0.0, 0.0], [0.0, 9.168, 0.0], [0.0, 0.0, 31.0]], "fractional_positions": {"H": "0.6606 0.0788 0.7738; 0.4495 0.3033 0.7701; 0.5583 0.7849 0.7591; 0.3434 0.5649 0.7589; 0.1871 0.0947 0.2411; 0.9635 0.3120 0.2405; 0.4469 0.2006 0.2297; 0.6723 0.4138 0.2262", "O": "0.6462 0.1780 0.7641; 0.3553 0.3444 0.7621; 0.6470 0.8283 0.7478; 0.3459 0.6636 0.7472; 0.0975 0.9005 0.7177; 0.8990 0.5985 0.7172; 0.1007 0.3826 0.7156; 0.8962 0.1196 0.7155; 0.3830 0.0931 0.7118; 0.6148 0.4134 0.7115; 0.8416 0.8582 0.6685; 0.1554 0.6450 0.6682; 0.6452 0.1449 0.6681; 0.3521 0.3584 0.6675; 0.3580 0.8399 0.6673; 0.6415 0.6620 0.6665; 0.1499 0.1541 0.6660; 0.8482 0.3480 0.6660; 0.9029 0.0958 0.6205; 0.0949 0.4065 0.6204; 0.8959 0.6056 0.6202; 0.1029 0.8972 0.6202; 0.5938 0.9072 0.6188; 0.4049 0.5961 0.6187; 0.3958 0.1027 0.6186; 0.6023 0.3998 0.6183; 0.8487 0.3483 0.5719; 0.1497 0.1542 0.5718; 0.3458 0.3499 0.5717; 0.6525 0.1530 0.5717; 0.1514 0.6510 0.5714; 0.8476 0.8521 0.5713; 0.6498 0.6566 0.5711; 0.3488 0.8466 0.5711; 0.0975 0.9026 0.5245; 0.9009 0.6002 0.5245; 0.0971 0.4026 0.5243; 0.9013 0.1004 0.5243; 0.4005 0.0991 0.5238; 0.5979 0.4040 0.5238; 0.5975 0.9044 0.5235; 0.4008 0.5987 0.5234; 0.1516 0.1535 0.4765; 0.8466 0.3493 0.4764; 0.3474 0.3495 0.4764; 0.6508 0.1536 0.4764; 0.3472 0.8501 0.4757; 0.6510 0.6529 0.4757; 0.8476 0.8503 0.4754; 0.1509 0.6527 0.4754; 0.9032 0.1004 0.4289; 0.0948 0.4028 0.4289; 0.8979 0.5993 0.4287; 0.1003 0.9041 0.4285; 0.5956 0.9012 0.4284; 0.4015 0.0987 0.4283; 0.5969 0.4040 0.4282; 0.4033 0.6016 0.4282; 0.3504 0.3550 0.3817; 0.1547 0.1569 0.3815; 0.6485 0.1476 0.3814; 0.8432 0.3464 0.3814; 0.8536 0.8550 0.3798; 0.1449 0.6485 0.3798; 0.3446 0.8464 0.3795; 0.6545 0.6559 0.3794; 0.4022 0.5996 0.3340; 0.5969 0.9030 0.3340; 0.0880 0.3933 0.3333; 0.3912 0.1040 0.3326; 0.9114 0.1110 0.3325; 0.1052 0.9071 0.3319; 0.6069 0.3978 0.3318; 0.8928 0.5946 0.3315; 0.3382 0.3663 0.2886; 0.6566 0.1359 0.2883; 0.6310 0.6486 0.2847; 0.3678 0.8527 0.2847; 0.1521 0.6506 0.2827; 0.8498 0.8504 0.2823; 0.0881 0.0968 0.2526; 0.9202 0.3999 0.2522; 0.4059 0.1066 0.2379; 0.5729 0.3992 0.2357", "Ti": "0.2696 0.2675 0.7140; 0.7281 0.2399 0.7137; 0.2351 0.7641 0.7080; 0.7620 0.7348 0.7077; 0.9971 0.0147 0.6782; 0.0001 0.4867 0.6775; 0.4735 0.0198 0.6656; 0.5233 0.4834 0.6648; 0.2297 0.2534 0.6189; 0.7681 0.2478 0.6184; 0.2528 0.7431 0.6151; 0.7460 0.7613 0.6150; 0.0074 0.9903 0.5771; 0.9911 0.5129 0.5771; 0.5066 0.9968 0.5708; 0.4920 0.5062 0.5706; 0.2541 0.2559 0.5245; 0.7447 0.2473 0.5240; 0.7453 0.7465 0.5195; 0.2527 0.7563 0.5195; 0.9944 0.0049 0.4806; 0.0041 0.4977 0.4806; 0.4946 0.0065 0.4758; 0.5034 0.4967 0.4757; 0.2447 0.2441 0.4295; 0.7539 0.2582 0.4290; 0.2378 0.7436 0.4230; 0.7606 0.7598 0.4230; 0.9897 0.4982 0.3850; 0.0075 0.0052 0.3849; 0.5033 0.5204 0.3815; 0.4970 0.9818 0.3813; 0.2670 0.2760 0.3352; 0.7311 0.2254 0.3343; 0.2638 0.7514 0.3226; 0.7358 0.7503 0.3219; 0.0150 0.5145 0.2923; 0.9871 0.9872 0.2919; 0.5113 0.4802 0.2862; 0.4825 0.0217 0.2861"}}, "run_times": ["a search of the faces with the learned potential PET-MAD, 5 runs (30 to 132 atoms): 91 to 1,167 s each on 16 vCPUs (AMD EPYC, Intel Xeon).", "relaxations with the learned potential PET-MAD (132 atoms): 55 s on 8 vCPUs (AMD EPYC).", "a film's PBEsol single point in Quantum ESPRESSO (30 atoms): 217 s on 16 vCPUs (AMD EPYC).", "a crystal's PBEsol single point in Quantum ESPRESSO (6 atoms): 32 s on 8 vCPUs (AMD EPYC)."]}